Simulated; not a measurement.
{"formula": "LaBi3V4O16", "space_group": "C222", "property": "refractive index and optical absorption", "method": {"name": "r²SCAN by independent particles, moved to HSE06's gap, without excitons, local fields, phonons or spin–orbit coupling", "program": "dft", "known_error": "In our tests on 54 crystals with direct gaps over 1.2 eV, it missed the refractive index measured below the gap by 3% on average, while Abbe numbers were about a quarter too high, and absorption near the edge was often only half the measured."}, "notes": ["If p, d or f levels of Bi form a band edge, spin–orbit coupling mixes them, which can shrink the spread between polarisations. r²SCAN misplaces the f levels of La, so the transitions from or to them are unreliable.", "The onsets share the error of HSE06's gap. In our tests on 25 oxides of early transition metals to which it gave 2 to 4 eV, HSE06 missed the measured gap, mostly an edge of absorption, by 0.4 eV on average, and was usually too wide.", "Coordinates of k are in the reciprocal axes of the conventional cell.", "The remaining notes are on the crystal's structure and ground state.", "With spin–orbit coupling a gap in r²SCAN is usually too narrow, so it needn't be nearer the real one than the gap without."], "caution": "Some of these results are doubtful; see the notes after them.", "structure": {"cell": {"a": 6.47, "b": 10.374, "c": 10.4}, "sites": [["La", "2a", 0, 0, 0], ["Bi", "2c", 0.5, 0, 0.5], ["Bi", "4k", 0.25, 0.25, 0.253], ["V", "2b", 0, 0.5, 0], ["V", "2d", 0, 0, 0.5], ["V", "4k", 0.25, 0.25, 0.7449], ["O", "8l", 0.0803, 0.3406, 0.6559], ["O", "8l", 0.0806, 0.1613, 0.8346], ["O", "8l", 0.1663, 0.4093, 0.0904], ["O", "8l", 0.1682, 0.0903, 0.4099]], "relaxed_in": "r²SCAN", "starting_structure": "a guess, made by putting other elements into another crystal's structure, and relaxing or resizing it with learned potentials"}, "values": {"refractive_index_at_long_wavelengths": 2.22, "electronic_permittivity": 4.91, "refractive_index_at_589_nm": 2.3, "refractive_index_at_589_nm_by_polarisation": {"along a": 2.47, "along b": 2.21, "along c": 2.21}, "birefringence_at_long_wavelengths": 0.223, "birefringence_at_589_nm": 0.257, "abbe_number": 20, "onset_of_direct_absorption_at_1_per_μm_eV": 4.01, "onset_above_band_gap_eV": 0.02, "onset_of_direct_absorption_at_10_per_μm_eV": 4.01, "direct_absorption_at_589_nm_per_μm": 0, "efficiency_of_an_ideal_solar_cell_0.5_μm_thick_by_direct_absorption_percent": 0.0}, "ground_state": {"method": "r²SCAN", "program": "dft", "energy_above_hull_meV_per_atom": 3, "magnetic_order": "none"}, "notes_on_the_results": {"notes": ["Every transition is moved up by 0.91 eV, which makes the least direct gap 4.01 eV, as in HSE06. That is also its band gap, to within 0.02 eV.", "The transition across r²SCAN's least direct gap, at a point near k = (0.62, 0.06, 0.17), is allowed: its Kane energy 2|p|²/m is 1.43 eV, as a mean over polarisations (4.3 along a, 0.01 along b and 0.01 along c).", "Some polarisation reaches 1 per μm at 4.01 eV, and at 4.16 eV all of them do, a spread of 0.15 eV. By axis, it is first reached at 4.01 eV along a, 4.01 eV along b and 4.16 eV along c.", "Up to 11 eV, the mean ε₂, smoothed, has peaks of 1.7 at 4.1 eV, 6.6 at 5.4 eV and 8.5 at 7.0 eV.", "Spin–orbit coupling, which is left out, narrows the band gap by 0.29 eV, and may move the onsets by as much.", "The remaining notes are on the crystal's structure and ground state.", "Without spin–orbit coupling, a wide gap in r²SCAN of an oxide of Bi is typically within about 10% of the measured edge of absorption."]}, "run_times": {"this_property": ["HSE06 single point with band energies (24 atoms, 18 k-points, bands at 7 k-points): 1.9 min on 16 vCPUs (AMD EPYC).", "r²SCAN single point with independent-particle optics, 2 runs (24 atoms, 48 k-points): 56 s (1 k-point for the optics, 71 empty bands) and 16 min (106 empty bands) on 4 vCPUs (AMD EPYC).", "Together these used 97 vCPU-minutes."]}}